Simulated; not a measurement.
{"formula": "RhO2", "space_group": "Pa-3", "property": "magnetic ground state among collinear orders", "method": {"name": "r²SCAN", "program": "dft", "known_error": "On oxides and halides that come out as metals without a U in our tests, it told rightly whether a magnet has a net moment or is an antiferromagnet in 25 of 44, and gave moments to 32 of 38 that have no magnetic order. Its competing phases and elements may have used one too. Put on one zero, their energies agreed within 0.13 meV per atom in nine of ten, but about one magnetic run in fifty ended in another state."}, "notes": ["The moments are spins alone, and a site's is that within a sphere whose radius is about 0.4 of its atom's shortest bond. That holds only a third to three quarters of a 4d or 5d ion's spin.", "The polarisation is averaged over about 0.1 eV.", "Without a U, r²SCAN can turn an insulating oxide or halide with moments into a metal.", "r²SCAN can give a metal moments that are too large, or that the real one lacks, and can choose the wrong order."], "caution": "Some of these results are doubtful; see the notes after them.", "values": {"magnetic_order": "ferromagnetic", "kind_of_order_is_decided_in_this_method": true, "net_moment_μB_per_formula_unit": 0.79, "magnetisation_T": 0.33, "site_moments_μB": {"Rh": 0.34, "O": 0.19}, "spin_polarisation_at_fermi_level_percent": 29, "list_of_orders": [{"order": "parallel spins", "energy_meV_per_magnetic_atom": 0}, {"order": "spins opposed in none of the O–Rh pairs at 1.98 Å, 1/3 at 3.29 Å and 1/3 of the Rh–Rh pairs at 4.84 Å (0.2 μB on only half of the O)", "energy_meV_per_magnetic_atom": 14.2}, {"order": "spins opposed in none of the O–Rh pairs at 1.98 Å, 1/5 of the O–O pairs at 2.47 Å, 1/5 of the O–Rh pairs at 3.29 Å and half of the Rh–Rh pairs at 4.84 Å (0.2 μB on only half of the O)", "energy_meV_per_magnetic_atom": 17.4}]}, "structure": {"cell": {"a": 4.843}, "sites": [["Rh", "4a", 0, 0, 0], ["O", "8c", 0.3527, 0.3527, 0.3527]], "relaxed_in": "r²SCAN", "starting_structure": "a calculated one from the Open Quantum Materials Database"}, "ground_state": {"method": "r²SCAN", "program": "dft", "energy_above_hull_meV_per_atom": 56}, "notes_on_the_results": {"notes": ["By their coarse meshes of k-points, the list's energies can be several meV off.", "The crystal lies 56 meV per atom above another structure of this formula, a measured one (COD 1538934) in space group P4_2/mnm.", "This is the lowest state found from eight collinear starts. The list's distances and energies, per Rh, are from rougher runs with fewer k-points, on the structure relaxed from parallel spins. With the two compared states relaxed and with the full k-points, the best other state of short period (spins opposed in 1/3 of the O–Rh pairs at 1.98 Å, none of O–O at 2.47 Å, 1/3 of O–Rh at 3.29 Å and none of Rh–Rh at 4.84 Å) lies 30 meV per Rh higher. An order that turns over less often, as with two layers up and two down, lies closer to parallel spins, at +15.9 meV per Rh with the full k-points, but isn't counted as the best other state. The list leaves out further states, from +26 up.", "It isn't a half-metal: the majority spin has a gap of 0.69 eV, but the Fermi level lies 0.25 eV below it.", "The ground state leaves out spin–orbit coupling, which is strong on Rh, and can change or remove the moments, and with them the order and any gap."]}}